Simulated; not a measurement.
{"formula": "BaV6O11", "space_group": "Cmcm", "property": "core-level binding energy in X-ray photoemission", "of": {"line": "Ba 3d5/2"}, "method": {"name": "r²SCAN+U (U = 1 eV on V) without the valence electrons' spin–orbit coupling, with a core electron taken out of one atom in a supercell of 108 atoms, and the valence electrons relaxed (ΔSCF)", "program": "dft", "known_error": "We have set no line with a U against a measurement. Without one, r²SCAN's own energies in crystals with a gap were usually too high, by up to 1.3 eV for a 1s line and 3.8 for others."}, "notes": ["The spins were started in the crystal's ferromagnetic order.", "Counted from the valence band's top, an energy tells as much of that top as of the atom's charge, and a spectrum that is counted from the Fermi level would lie higher.", "The energies are the calculation's own, with no measured line to set their scale. In the supercell, the DFT code's search for a lower state of the electrons was off. Satellites, vibrations and surfaces are left out.", "The remaining notes are on the crystal's structure and ground state.", "In our tests on oxides, the gap in r²SCAN with a U missed measured ones by 0.5 eV on average, and was about as often too wide as too narrow.", "r²SCAN+U can choose the wrong magnetic order, or give one to a crystal that really has none.", "With a U, an order of the d orbitals can distort a crystal far more than it really does."], "values": {"binding_energy_from_the_valence_band_top_eV": 778.03, "counted_from": "the valence band's top"}, "structure": {"cell": {"a": 5.801, "b": 10.159, "c": 13.315}, "sites": [["Ba", "4c", 0, 0.1692, 0.25], ["V", "4a", 0, 0, 0], ["V", "4c", 0, 0.834, 0.25], ["V", "8d", 0.25, 0.25, 0], ["V", "8f", 0, 0.4965, 0.6469], ["O", "4c", 0, 0.6529, 0.25], ["O", "8f", 0, 0.1716, 0.5847], ["O", "8f", 0, 0.3262, 0.0765], ["O", "8g", 0.2212, 0.4279, 0.25], ["O", "16h", 0.2429, 0.0885, 0.0783]], "relaxed_in": "r²SCAN+U (U = 1 eV on V)", "starting_structure": "a calculated one from the Materials Project"}, "ground_state": {"method": "r²SCAN+U", "program": "dft", "energy_above_hull_meV_per_atom": 10, "magnetic_order": "ferromagnetic"}, "notes_on_the_results": {"notes": ["The hole leaves the supercell charged. The DFT code adds 0.15 eV for its periodic images, with the electrons' permittivity of 9.9 to 13.8 that it gives in PBEsol+U.", "The remaining notes are on the crystal's structure and ground state.", "The crystal's relaxation began in space group P6_3/mmc with 36 atoms in the primitive cell, and didn't keep that symmetry."]}, "run_times": {"this_property": ["r²SCAN+U single point (36 atoms, 24 k-points, spin-polarised): 54 s on 4 vCPUs (Intel Xeon).", "r²SCAN+U single point (36 atoms, 81 k-points, spin-polarised): 16 s on 16 vCPUs (AMD EPYC).", "PBEsol+U DFPT permittivity and Born charges with their ground state (36 atoms, 108 k-points, further k-points of its own for the field's response, spin-polarised): 16 min on 16 vCPUs (AMD EPYC).", "pydefect, image-charge correction: 2 s on 4 vCPUs (AMD EPYC).", "r²SCAN+U ΔSCF core-level binding energy from a ground state and a core-hole run (108 atoms, 8 k-points, spin-polarised): 8.1 min on 16 vCPUs (AMD EPYC).", "r²SCAN single point (36 atoms, 24 k-points, spin-polarised): 2.2 min on 4 vCPUs (Intel Xeon).", "r²SCAN ΔSCF core-level binding energy from a ground state and a core-hole run (108 atoms, 3×3×3 k-mesh, spin-polarised): 26 min on 16 vCPUs (AMD EPYC).", "Together these used 14 vCPU-hours."]}}